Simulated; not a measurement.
{"formula": "K2Pd3Se4", "space_group": "Fddd", "property": "effective masses", "method": {"name": "r²SCAN+rVV10 without spin–orbit coupling or phonons, as the bare bands' conductivity masses, averaged over each edge's carriers at 300 K", "program": "The DFT code and BoltzTraP2 26.3.1", "known_error": "In our tests against HSE06 with spin–orbit coupling, r²SCAN's mean masses were 8% off for the electrons of 12 semiconductors and 13% off for the holes of nine, which were mostly too light."}, "notes": ["A carrier's mass is the harmonic mean over directions.", "The distance to the next band is the least at one k-point, among the states within 0.1 eV of the edge.", "Coordinates of k are in the reciprocal axes of the conventional cell."], "caution": "The crystal's structure or ground state is in some doubt; see the notes after the results.", "values": {"electron_mass_mₑ": 0.75, "electron_masses_by_direction_mₑ": {"along c": 0.59, "along b": 0.69, "along a": 1.2}, "electron_density_of_states_mass_mₑ": 2.2, "effective_density_of_conduction_states_at_300_K_per_cm3": 8e+19, "conduction_bottom_at": "near k = (0.25, 0.68, 0)", "distance_to_the_next_conduction_band_eV": 0.2, "hole_mass_mₑ": 1.8, "hole_masses_by_direction_mₑ": {"along a": 1.1, "along b": 1.6, "along c": 6.5}, "hole_density_of_states_mass_mₑ": 2.8, "effective_density_of_valence_states_at_300_K_per_cm3": 1.2e+20, "valence_top_at": "near k = (0.68, 0, 0)", "distance_to_the_next_valence_band_eV": 0.0}, "structure": {"origin_choice": 2, "cell": {"a": 6.32, "b": 10.888, "c": 25.973}, "sites": [["K", "16g", 0.125, 0.125, 0.5513], ["Pd", "8a", 0.125, 0.125, 0.125], ["Pd", "16g", 0.125, 0.125, 0.3741], ["Se", "32h", 0.1189, 0.2922, 0.0609]], "relaxed_in": "r²SCAN+rVV10", "starting_structure": "a calculated one from the Materials Project"}, "ground_state": {"method": "r²SCAN+rVV10", "program": "dft", "energy_above_hull_meV_per_atom": 0, "magnetic_order": "none"}, "notes_on_the_results": {"notes": ["The remaining notes are on the crystal's structure and ground state.", "An estimate puts this formula's other structure higher. It rests on a stored DFT result in the DFT code's r²SCAN, shifted by a fit to the scale of the DFT code's r²SCAN+rVV10. Only the shift depends on a structure that a learned potential relaxed.", "At its size, the gap in r²SCAN+rVV10 is typically 20 to 40% too narrow, by our tests, and can be under half the real one."]}, "run_times": {"this_property": ["r²SCAN+rVV10 single point with band energies, 7 runs (18 atoms, 75 k-points): from 11 s (bands at 1 k-point) to 61 s (bands at 320 k-points) on 16 vCPUs (AMD EPYC), summing to 4.0 min.", "BoltzTraP2, band interpolation and Boltzmann transport (18 atoms, 7 bands, 592 irreducible k-points): 13 s on 4 vCPUs (AMD EPYC).", "Together these used 66 vCPU-minutes."]}}